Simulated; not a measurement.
{"property": "binding of a point defect to a dislocation", "host": "ZnS", "host_structure": "zinc-blende", "dislocation": "30° Shockley partial", "burgers_vector": "1/6⟨112⟩, 2.20 Å long", "line": "⟨110⟩", "glide_plane": "{111}", "core": "S core", "form": "glide set, unreconstructed", "defect": "interstitial Cu", "series": ["Interstitials at the 30° Shockley partial (S core) in ZnS, by defect", "Interstitial Cu at the dislocations of ZnS, by dislocation"], "definition": "The defect's energy in the perfect crystal less that at its best place found at the core, each over the same cell without it, so that a positive value means attraction. The defect is defined by the atoms added and removed, and may take any shape. The main value has the Fermi level at the middle of each method's own gap, and on each side the charge that HSE06 makes stable there, among those found. The cores' own bands keep their filling.", "cell": "A periodic cell of 576 atoms, 15.2 Å long along the line, has two straight dislocations of opposite sign, joined by a ribbon of intrinsic stacking fault. Each lies 18 Å from the nearest other, and the cell was strained to cancel its mean stress, except along the line. The two cores are chemically unlike, and can carry opposite charges, which shifts each one's electrostatic potential. One dislocation takes the defect.", "method": "Plane-wave PAW DFT in our DFT code, at 0 K, with no vibrations or spin–orbit coupling. Every run has a cutoff of 330 eV (the middle of its fade, and below the program's default for many elements) and Gaussian smearing of 0.01 eV. r²SCAN relaxed the structures, at its own lattice. The values in HSE06 and a dielectric-dependent r²SCAN hybrid (18.4% exact exchange, which is 1/ε∞ in r²SCAN) are single points on those. Each supercell's energy follows our DFT code's search for lower electronic states, magnetic ones included. The reference is a perfect supercell of 576 atoms with the same length along the line. Forces are under 0.02 eV/Å, at the k-point (¼, ¼, ¼). Charged cells have Kumagai and Oba's correction, with r²SCAN's static permittivity (a mean of 8.5), and the two cells are aligned by the potential at the atoms farthest from the cores. A charge counts only where our own test finds its carriers bound to the defect, and not spread through the cell or along a core. A carrier that only a hybrid's own relaxation would trap is missed.", "search": "At the core the learned potential PET-MAD made 96 relaxations, from unlike hollows and other places and from random leaps. At each charge of the main search another learned potential relaxed 76 starts. In 136 more in all, the interstitial had changed places with a near atom. DFT relaxed 15 structures: the lowest of those, and at other charges its own lowest. The perfect crystal was searched likewise, with 13 in DFT.", "known_errors": "This kind of calculation missed its small check against measurements. In Si, r²SCAN binds neutral O 44% and neutral B 90% more strongly than measured, and neutral Au 53% more weakly, though measurements average over sites. A weaker check of sites, mostly against images of nitride alloys, passed with 9 of 10: in eight cases in GaN, AlN and diamond (four from one experiment) r²SCAN puts the solute on the observed side of the core, as its size alone would, and in GaN it picks the dislocation that gathers more Al, but not the one that gathers more Mg. Binding energies in other hosts, and the charge levels, are unchecked. In 15 repeats, a cell with 1.8 times the atoms changed r²SCAN's binding by 0.025 eV (3%) on average, and by up to 0.08 eV (20%) for a charged dopant in GaAs. In 5, a longer line changed it by 0.016 eV (1%) on average. In 29 random cases, two searches from different seeds, one twice as wide and neither with exchanges of atoms, gave main values within 0.05 eV in 25. For a vacancy and an interstitial in SiC they differed by 0.6 and 0.7 eV (19 and 66%). In 6 cases the energy at some charge differed by over 0.1 eV, so the other charges and the levels are less sure. On 67 bindings in 14 semiconductors, r²SCAN in VASP differed by 0.024 eV (2%) on average, and at most by 0.18 eV (43%), for Cu in InP. That leaves out five in which VASP ended in another spin state, and those in which it gave no value. In 58 tests of r²SCAN, PBEsol and RPBE on small cells, these settings gave forces within 0.5% of those at 600 eV with the default cores.", "doubts": ["A charged defect's binding here includes the electrostatic potential of a charged line, which depends on the distance to the other core, and in a real crystal on its screening."], "charge": {"at_the_core": 1, "in_the_perfect_crystal": 1}, "binding_energy_eV": {"r²SCAN": 1.85, "HSE06": 1.83, "dielectric-dependent r²SCAN hybrid": 1.88}, "agreement": "All find attraction. They span 0.05 eV, or 3% of their mean size.", "by_charge": {"+3": {"r²SCAN at the core": "2 S at 2.15 Å, 0.0 μB, but not stable while the clean core is neutral, so the core itself may hold these carriers", "r²SCAN in the perfect crystal": "leaves holes in a band"}, "+2": {"r²SCAN at the core": "2 S at 2.15 Å, 1.0 μB, but not stable while the clean core is neutral, so the core itself may hold these carriers", "r²SCAN in the perfect crystal": "not calculated"}, "+1": {"r²SCAN at the core": "2 S + 1 Zn at 2.13–2.60 Å, 0.0 μB", "r²SCAN in the perfect crystal": "4 S + 6 Zn at 2.36–2.80 Å, 0.0 μB", "binding_eV": {"r²SCAN": 1.85, "HSE06": 1.83}}, "0": {"r²SCAN at the core": "changes the other dislocation's bonds, probably by passing carriers to it", "r²SCAN in the perfect crystal": "3 S + 1 Zn at 2.18–2.37 Å, 1.0 μB, and metastable, as freeing carriers to a band gains 0.39 eV"}, "−1": {"r²SCAN at the core": "not calculated", "r²SCAN in the perfect crystal": "3 S + 1 Zn at 2.19–2.40 Å, 0.0 μB, and metastable, as freeing carriers to a band gains 0.26 eV"}, "−3": {"r²SCAN at the core": "not calculated", "r²SCAN in the perfect crystal": "leaves electrons in a band"}}, "charge_levels": {"about": "Transitions between the charges that count, in eV above the perfect crystal's valence edge, so with no shallow, hydrogen-like ones. HSE06 has only the charges that r²SCAN makes stable, or nearly so, in or near its gap, at the core or in the crystal. The core's are given only within the window in which the clean core stays neutral, as judged by the clean array's bands and by opening or forming a bond to trap two carriers, with like trials of one.", "r²SCAN": {"crystal's_gap": 2.71, "in_the_perfect_crystal": "none found", "window": [0.99, 2.47], "at_the_core": "none found", "binding_eV_with_the_Fermi_level_at_the_window's_ends": [1.85, 1.85]}, "HSE06": {"crystal's_gap": 3.38, "in_the_perfect_crystal": "none found", "window": [1.42, 3.14], "at_the_core": "none found", "binding_eV_with_the_Fermi_level_at_the_window's_ends": [1.83, 1.83]}}, "by_place": {"about": "r²SCAN's binding at each unlike place that it relaxed, with the charge +1 there and in the perfect crystal.", "columns": ["x from the core's middle (Å)", "y", "the clean site's volume (% over the crystal's)", "nearest atoms", "binding (eV)"], "rows": [[0.4, -0.2, 3.0, "2 S + 1 Zn at 2.13–2.60 Å", 1.85], [-2.8, -0.2, -0.7, "2 S + 1 Zn at 2.12–2.53 Å", 1.64], [-2.0, 0.9, 1.9, "4 S + 1 Zn at 2.25–2.64 Å", 1.41], [-0.1, 0.9, 4.4, "3 S + 1 Zn at 2.21–2.39 Å", 1.41]]}, "structures_in_r²SCAN": {"about": "Of the main states. Atoms are given in Å from the guest, with z along the line, and at the core y normal to {111}. The crystal's nearest neighbours are 2.33 Å apart. An interstitial's clean site is the six nearest atoms of the clean cell. A Löwdin charge depends on its basis, and suits only a comparison of the two places.", "clean_core": {"period_ang": 3.81, "in_7.62_ang_of_line": {"rings_of_3_4_5_or_7_atoms": {}, "atoms_without_their_four_usual_neighbours": {"S bonded to 3 Zn": 2}}, "shortest_and_longest_bonds_ang": {"Zn–S": [2.24, 2.51]}, "least_and_greatest_bond_angle_deg": [86, 135]}, "at_the_core": {"ang_from_the_core's_middle": 0.4, "side": "level with its middle", "clean_site's_Voronoi_volume_percent_over_the_crystal's": 3.0, "electron's_potential_energy_at_the_clean_site_over_the_far_atoms'_eV": 0.99, "nearest_atoms": "2 S + 1 Zn at 2.13–2.60 Å", "host_atoms_that_moved_over_0.3_bonds": 0, "Lowdin_charge_e": 0.49, "moment_added_to_the_cell_muB": 0.0, "charge_correction_eV": 0.09, "atoms": ["Cu 0.00 0.00 0.00", "S -0.03 -0.01 -2.12", "S 0.04 -0.02 2.13", "Zn -2.05 0.95 -1.29", "Zn 0.05 -2.30 -1.72", "Zn 2.12 0.92 1.76", "Zn 2.09 0.90 -2.15", "Zn 0.06 -2.31 2.20", "S 3.18 0.13 -0.18", "S -3.14 0.17 0.64", "S 1.14 -3.04 0.21", "Zn -2.02 0.92 2.64", "S -1.69 3.25 -0.91", "Zn -3.20 -2.17 0.49", "S 1.77 3.21 1.32", "Zn 3.29 -2.21 0.01", "S -2.16 -3.00 -1.44", "Zn 0.58 3.92 -0.64"]}, "in_the_perfect_crystal": {"nearest_atoms": "4 S + 6 Zn at 2.36–2.80 Å", "host_atoms_that_moved_over_0.3_bonds": 0, "Lowdin_charge_e": 0.63, "moment_added_to_the_cell_muB": 0.0, "charge_correction_eV": 0.09, "atoms": ["Cu 0.00 0.00 0.00", "S 2.22 0.79 0.00", "S 0.00 -2.36 0.00", "S -1.12 0.79 -1.92", "S -1.11 0.79 1.93", "Zn 2.27 -1.61 0.00", "Zn 1.13 1.62 -1.97", "Zn -1.15 -1.61 -1.97", "Zn 1.14 1.62 1.98", "Zn -1.14 -1.61 1.98", "Zn -2.28 1.62 0.00"]}}, "run_times": ["r²SCAN relaxation of the host alone in the dipole's cell, with a search for lower electronic states, in our DFT code (576 atoms): 43 s on one H100.", "a search of a defect's sites and shapes, with the learned potential PET-MAD, 2 runs (576 atoms): 355 to 839 s each on 16 vCPUs (AMD EPYC 9755).", "r²SCAN relaxation of the defect in the dipole's cell, with a search for lower electronic states, in our DFT code, 15 runs (577 atoms): 51 to 186 s each on one H100.", "relaxations with a learned potential, and not DFT, 15 runs (577 atoms): 5 to 21 s each on one shared H100.", "r²SCAN relaxation of the host after the guest has left, in the dipole's cell, with a search for lower electronic states, in our DFT code, 5 runs (576 atoms): 44 to 65 s each on one H100.", "HSE06 single point of the defect in the dipole's cell, with a search for lower electronic states, in our DFT code, 3 runs (577 atoms): 105 to 115 s each on one H100.", "HSE06 single point of the host alone in the dipole's cell, with a search for lower electronic states, in our DFT code (576 atoms): 93 s on one H100.", "r²SCAN relaxation of carriers that the clean core traps, in the dipole's cell, with a search for lower electronic states, in our DFT code, 7 runs (576 atoms): 48 to 412 s each on one H100.", "HSE06 single point of carriers that the clean core traps, in the dipole's cell, with a search for lower electronic states, in our DFT code, 3 runs (576 atoms): 89 to 92 s each on one H100.", "dielectric-dependent r²SCAN hybrid single point of the defect in the dipole's cell, with a search for lower electronic states, in our DFT code (577 atoms): 157 s on one H100.", "dielectric-dependent r²SCAN hybrid single point of the host alone in the dipole's cell, with a search for lower electronic states, in our DFT code (576 atoms): 127 s on one H100.", "r²SCAN relaxation of the host alone in the perfect supercell, with a search for lower electronic states, in our DFT code (576 atoms): 36 s on one H100.", "r²SCAN relaxation of the defect in the perfect supercell, with a search for lower electronic states, in our DFT code, 13 runs (577 atoms): 50 to 155 s each on one H100.", "HSE06 single point of the defect in the perfect supercell, with a search for lower electronic states, in our DFT code, 2 runs (577 atoms): 113 to 115 s each on one H100.", "HSE06 single point of the host alone in the perfect supercell, with a search for lower electronic states, in our DFT code (576 atoms): 92 s on one H100.", "dielectric-dependent r²SCAN hybrid single point of the defect in the perfect supercell, with a search for lower electronic states, in our DFT code (577 atoms): 136 s on one H100.", "dielectric-dependent r²SCAN hybrid single point of the host alone in the perfect supercell, with a search for lower electronic states, in our DFT code (576 atoms): 130 s on one H100."]}